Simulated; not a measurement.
{"formula": "Ti2Al4C5", "space_group": "R-3m", "property": "optical response and colour of a metal", "method": {"name": "r²SCAN", "program": "dft", "known_error": "In our tests on 21 metals, its reflectance near 633 nm missed the measured one by 4 percentage points in the median, but by 19 to 28 in copper, TiN and AuAl₂, and in an earlier test by 38 in VN."}, "notes": ["The spectrum is that of independent particles, without local fields or spin–orbit coupling. The free electrons' damping isn't calculated, but taken as 0.1 eV. The transitions between bands are smeared by 0.1 eV, and their lifetimes, which would smooth peaks and dips, are left out.", "A reflectance is a flat surface's at normal incidence, and the colour is that of its mirror reflection in daylight. They and ε are means over polarisations. The film is free-standing and has that mean ε, and the sunlight is AM1.5G. The sphere is far smaller than the wavelength, and a value for a range is a mean over photon energy. The dip is the lowest clear local minimum from 390 to 750 nm, and its place is only rough.", "The lowest plasmon is taken as the first energy at which ε₁ rises through zero with an ε₂ under 2, or under 5 if that zero is sharp. The strongest peak of energy loss can lie far higher. Over 8 eV ε₁ often grazes zero, so the plasmon can be many eV wide, and another zero could have counted. Its energy hasn't been tested against measurement."], "structure": {"cell": {"a": 3.244, "c": 39.567}, "sites": [["Ti", "6c", 0, 0, 0.364], ["Al", "6c", 0, 0, 0.0856], ["Al", "6c", 0, 0, 0.1902], ["C", "3a", 0, 0, 0], ["C", "6c", 0, 0, 0.1345], ["C", "6c", 0, 0, 0.2706]], "relaxed_in": "r²SCAN", "starting_structure": "a calculated one from the Alexandria database"}, "values": {"unscreened_plasma_energy_of_free_electrons_eV": 2.61, "least_unscreened_plasma_energy_over_polarisations_eV": 0.81, "polarisation_of_plasmon_and_onset": "across c", "lowest_plasmon_eV": 21.01, "interband_onset_eV": null, "reflectance_percent": {"450 nm": 26, "550 nm": 31, "633 nm": 43, "650 nm": 44}, "permittivity_at_633_nm": {"ε1": 1.5, "ε2": 12}, "dip_in_reflectance": {"wavelength_nm": 460, "reflectance_percent": 26}, "interband_ε2": {"0.5 eV": 6.0, "0.75 eV": 14, "1 eV": 11, "1.25 eV": 9.7, "1.5 eV": 14, "2 eV": 10, "3 eV": 5.8, "5 eV": 7.0}, "colour_CIELAB": {"L*": 64, "a*": 8, "b*": 9, "C*": 12}, "sunlight_absorbed_by_an_opaque_piece_percent": 62, "daylight_through_a_10_nm_film_percent": 49, "width_of_hyperbolic_range_eV": 0.32, "absorption_of_a_small_sphere_in_water_um2_per_um3": {"400 to 700 nm": 15, "700 to 1350 nm": 6.2}, "mean_interband_ε2_from_800_to_2500_nm": 11}, "ground_state": {"method": "r²SCAN", "program": "dft", "energy_above_hull_meV_per_atom": 74, "magnetic_order": "none"}, "notes_on_the_results": {"notes": ["The free electrons' plasma energy is 2.61 eV (3.1 across c and 0.8 along c). The plasmon is given for light polarised across c, where the crystal conducts best. That polarisation's ε₁ first rises through zero at 0.77 eV, but with an ε₂ of 11 that is too damped to count as a plasmon. The lowest zero that is sharp, or has little loss, is the plasmon at 21.01 eV.", "Up to 8 eV, the mean ε₂ of the transitions between bands has local peaks of 15 at 0.8 eV, 14 at 1.7 eV, 12 at 4.2 eV and 8.4 at 6.1 eV. For light polarised across c, the ε₂ of the transitions between bands is already over 1 at 0.3 eV, the lowest energy that is looked at, so no onset is given. A clear window, in which it stays under 1 just above the plasmon, is looked for only where the plasmon lies under 5 eV.", "At 633 nm, depending on the polarisation, it reflects 45% across c and 39% along c, a contrast of 6 points.", "Between 0.5 and 5 eV, a small sphere of it in water absorbs with its most prominent peak at 2.22 eV, where its cross-section for each volume is 19 μm² per μm³ and ε is 1.6 + 7.1i for the polarisation that absorbs most. By 5 eV that cross-section has risen further, to 41. The sphere's plasmon needs ε₁ near −3.5 and a small ε₂.", "From 0.3 eV, the lowest energy that is looked at, to 0.62 eV the crystal is hyperbolic: ε₁ is negative for one polarisation and positive for another, and in both larger in size than ε₂. The loss matters least at 0.48 eV, where ε is −31 + 15i across c and 24 + 7.3i along c. Its upper end is set by the negative ε₁, and just beyond it ε is −8.8 + 9.1i across c."]}, "run_times": {"this_property": ["r²SCAN single point with independent-particle optics (11 atoms, 675 k-points, 51 empty bands): 7.2 min on 4 vCPUs (AMD EPYC)."]}}